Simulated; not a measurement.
{"step": "Ru(cymene)* + O* → Ru(cyclo[C(CH(CH2)(CH3))CHCHC(CH3)CHCH])* + OH*", "abbreviations": {"cymene": "p-cymene, C10H14"}, "face": "Ru(10-15)", "about": "Part of a network of reactions for the thermal atomic layer deposition of Ru on itself. The slab was cut from the crystal at rev-vdW-DF2's lattice (a = 2.711, c = 4.276 Å), and is 7.2 Å thick, with its lowest 50% of atoms held. It has narrow (0001) terraces, between steps of both close-packed sorts. In rev-vdW-DF2's tests of this slab with Cl, CO and an adatom, a finer k-mesh than the energies' moved an energy of adsorption by up to 0.01 eV (0.6%), a wider cell (where the site was the same) by 0.01 eV (0.6%), and more held layers by 0.13 eV (7.0%), where the percentages are of those energies' mean size.", "method": "Plane-wave PAW DFT in our DFT code. rev-vdW-DF2 made the structures and vibrations, from starts that learned potentials proposed, and r²SCAN+rVV10, optB88-vdW and RPBE are single points on those structures. optB88-vdW is close kin to rev-vdW-DF2, so their agreement shows little, and RPBE has no dispersion, so it binds large fragments too weakly. A star marks what is adsorbed. Each fragment is alone in its cell on a clean face, where a film that grows is crowded and rough. Energies are electronic, with no zero-point energy unless they say so. The slab is Ru100, with its lowest 50 atoms held, in a cell of 1.69 nm² by 25 Å, with a dipole correction. Its k-mesh is 2×2 shifted for structures and 2×2 shifted for energies, which are extrapolated from a Gaussian smearing of 0.2 eV. Each energy had a search for lower electronic states. rev-vdW-DF2's also tested for a magnet, and the other methods have spin only where it found one. Wavenumbers are with the slab held still, so by the reduced mass the stretch of a bond to one of its atoms is too low, by up to about half where that atom is much the lighter. Reactants and products are each at their lowest found, and apart, from runs that aren't among those timed here. Atoms count as bonded within 1.22 times the sum of their covalent radii plus 0.1 Å, and hollows of different stacking aren't told apart.", "search": "The learned potential PET-MAD began 18 scans and 40 guesses with the bonds half made, and refined the lowest, which it also tried at 24 other places. Another learned potential climbed from 32 copies of the lowest tops. DFT tried 3 of the lowest paths, and a lower one may exist. Moves between sites and conformers are taken to be faster than the step. One calculator jumped between all these structures, which is the likely cause of any warning on its trajectory's energy.", "known_errors": ["Against 15 barriers of small molecules on Ru, Rh, Ir and NiAl, derived from measurements (three are those of functionals that match molecular beams, one of them RPBE), the mean absolute error was 0.41 eV (46% of the mean size) in rev-vdW-DF2, 0.50 (55%) in r²SCAN+rVV10, 0.35 (39%) in optB88-vdW and 0.16 (18%) in RPBE. On average rev-vdW-DF2 put the 7 from the gas 0.56 eV (77%) too low, the 5 splittings on the surface 0.29 eV (31%) too low and the 3 recombinations 0.28 eV (22%) too high. In rev-vdW-DF2, 29 differences between them of over 0.2 eV (0.87 on average) were 58% off, and 86% had the right sign. So rev-vdW-DF2 missed our pass mark (0.2 eV and 25%, with differences under 50% off and 85% right in sign). RPBE met it. Trends between faces are barely tested. No measured case had a halogen, a precursor or a large ligand, or was on Mo or a silicide.", "In all 26 whole reactions that were checked against tabulated enthalpies (of metal halides, carbonyls and RuO₄), all four methods put the way from the gaseous precursor to the film too far uphill, by a mean 1.6 to 1.9 eV a molecule (47% to 57% of the mean size). Their spread doesn't show this error, and how it's shared among the steps is unknown.", "A random 162 steps were searched again on PET-MAD alone, about three times as hard and from another seed. In rev-vdW-DF2 its top was over 0.1 eV lower (about 14% of a typical barrier) in 24, and that much higher in 11. Only 10 of the lower ones were converged saddles that lead to the products, and those were at most 0.5 eV lower.", "As a test of the program alone, VASP made r²SCAN+rVV10 single points on the same structures for 1099 steps of smaller fragments without spin. Its barriers differed from our DFT code's by a mean 0.004 eV (0.6% of their mean size), and by at most 0.03."], "outcome": "The top is a saddle that was converged on DFT's forces, with a negative curvature along its mode. DFT relaxations from its two sides gave the structures before and after it. Those could stop at 0.05 eV/Å, so either may be a shelf and no true minimum.", "top_above_the_reactants_eV": {"rev-vdW-DF2": 1.54, "r²SCAN+rVV10": 1.62, "optB88-vdW": 1.58, "RPBE": 1.55, "range": "0.08 eV, 5% of their mean size (0.08 eV without RPBE)"}, "reaction_energy_eV": {"rev-vdW-DF2": 0.03, "r²SCAN+rVV10": 0.04, "optB88-vdW": 0.01, "RPBE": -0.03, "range": "0.07 eV, of values near zero (0.03 eV without RPBE)", "signs": "too near zero to tell"}, "rates": {"about": "By transition-state theory, at kT/h over the highest in free energy of the top and the two sides, with no tunnelling, diffusion or count of equivalent paths. Where two fragments meet, a constant is per site, and is to be multiplied by both coverages. The adsorbate's atoms vibrate harmonically on a rigid slab, with imaginary modes and those under 50 cm⁻¹ raised to that, which understates the entropy of what is loosely bound.", "°C": [200, 300, 400], "forward": {"rev-vdW-DF2_zero_point_change_to_the_top_eV": -0.13, "rev-vdW-DF2_prefactor_over_the_top_at_300_°C_per_s": "3.9e+12", "log10_rate_constant_per_s": {"rev-vdW-DF2": [-2.4, 0.3, 2.1], "r²SCAN+rVV10": [-3.2, -0.4, 1.5], "optB88-vdW": [-2.9, -0.1, 1.8], "RPBE": [-2.5, 0.2, 2.1], "range": [0.8, 0.7, 0.6], "range_without_RPBE": [0.8, 0.7, 0.6]}}, "backward": {"rev-vdW-DF2_zero_point_change_to_the_top_eV": -0.11, "rev-vdW-DF2_prefactor_over_the_top_at_300_°C_per_s": "2.8e+12", "log10_rate_constant_per_s": {"rev-vdW-DF2": [-2.4, 0.2, 2.0], "r²SCAN+rVV10": [-3.2, -0.5, 1.5], "optB88-vdW": [-3.1, -0.4, 1.5], "RPBE": [-3.1, -0.4, 1.5], "range": [0.8, 0.7, 0.5], "range_without_RPBE": [0.8, 0.7, 0.5]}}}, "in_rev-vdW-DF2": {"apart": {"Ru(cymene)*": "Ru to 5 Ru; C to 1 Ru (×5)", "O*": "O to 2 Ru", "Ru(cyclo[C(CH(CH2)(CH3))CHCHC(CH3)CHCH])*": "Ru to 5 Ru; C to 1 Ru (×5)", "OH*": "O to 2 Ru"}, "along_the_path": {"before": {"eV_against_the_top_on_the_structures_mesh": -1.24, "parting_C14–H17_Å": 1.11, "forming_H17–O26_Å": 3.39, "bonded": "Ru to 5 Ru; C to 1 Ru (×4); O to 3 Ru"}, "top": {"eV_against_the_top_on_the_structures_mesh": 0.0, "parting_C14–H17_Å": 1.44, "forming_H17–O26_Å": 1.23, "bonded": "Ru to 5 Ru; C to 1 Ru (×5); H to 1 Ru; O to 3 Ru"}, "after": {"eV_against_the_top_on_the_structures_mesh": -0.8, "parting_C14–H17_Å": 2.85, "forming_H17–O26_Å": 0.98, "bonded": "Ru to 5 Ru; C to 1 Ru (×5); O to 2 Ru"}}, "at_the_top": {"bonds_to_the_slab_Å": {"Ru1–Ru(s)": [2.46, 2.49, 2.52, 2.77, 2.78], "C6–Ru(s)": [2.27], "C11–Ru(s)": [2.23], "C14–Ru(s)": [2.28], "H17–Ru(s)": [1.89], "C22–Ru(s)": [2.38], "C24–Ru(s)": [2.2], "O26–Ru(s)": [2.05, 2.14, 2.19]}, "own_bonds_Å": {"C2–C6": 1.51, "Ru1–C7": 2.19, "C6–C7": 1.45, "Ru1–C9": 2.28, "C7–C9": 1.42, "C9–C11": 1.45, "C11–C12": 1.52, "C12–C14": 1.53, "C12–C18": 1.54, "C11–C22": 1.43, "C6–C24": 1.43, "C22–C24": 1.45, "H17–O26": 1.23}, "bader_charge_e": -0.96, "bader_charges_e": {"Ru1": 0.11, "C2": 0.01, "C6": -0.07, "C7": -0.12, "C9": -0.11, "C11": -0.08, "C12": 0.09, "C14": -0.31, "C18": 0.02, "C22": -0.11, "C24": -0.11, "O26": -0.96}, "work_function_eV": {"clean": 4.87, "with_it": 4.11}, "d_band_centre_of_the_bonded_atoms_when_clean_eV": -1.43, "largest_move_of_a_slab_atom_Å": 0.11, "wavenumbers_cm-1": "1350i 52 73 83 115 136 148 164 169 196 201 230 244 252 278 302 317 340 355 383 384 447 453 483 532 571 582 616 646 699 743 749 796 840 853 866 902 926 950 966 986 1021 1030 1048 1102 1116 1134 1150 1171 1237 1276 1283 1326 1335 1344 1351 1356 1391 1401 1419 1440 1443 1443 1459 1583 2736 2889 2903 2914 2935 2966 2985 3004 3009 3033 3040 3055 3057", "structure_Å": "Ru1 0.00 0.00 0.52; C2 2.99 -1.79 2.51; H3 3.15 -1.87 3.60; H4 4.01 -1.96 2.06; H5 2.32 -2.61 2.21; C6 2.43 -0.44 2.13; C7 1.04 -0.17 2.44; H8 0.46 -0.95 2.93; C9 0.54 1.17 2.41; H10 -0.45 1.36 2.83; C11 1.41 2.30 2.17; C12 1.05 3.65 2.77; H13 1.90 4.32 2.57; C14 -0.21 4.25 2.14; H15 -0.96 3.50 1.84; H16 -0.74 4.92 2.84; H17 0.15 5.55 1.63; C18 0.93 3.53 4.31; H19 1.83 3.09 4.74; H20 0.78 4.53 4.75; H21 0.06 2.91 4.59; C22 2.78 2.02 1.85; H23 3.50 2.84 1.91; C24 3.31 0.67 1.88; H25 4.39 0.54 2.02; O26 0.38 6.60 1.02; Ru(s) 0.77 -1.19 -1.53; Ru(s) -0.60 1.36 -1.52; Ru(s) -1.91 -1.00 -0.67; Ru(s) 2.70 -0.07 -0.10; Ru(s) 1.39 2.34 -0.06; Ru(s) 0.16 4.71 -0.07; Ru(s) 1.34 6.94 -0.86; Ru(s) -1.22 7.15 -0.13"}}, "notes": ["Whatever has over nine atoms other than H is in a wider cell than the rest. Each energy is taken against its own cell's clean slab."], "doubts": ["Some of these results are doubtful; see the notes after them."], "notes_on_the_results": {"doubts": ["Ru(cymene)* has a ring that lies on the slab, and holds its Ru by only one carbon, so it's well on the way to splitting."]}, "run_times": ["a search for a fragment's poses with the learned potential PET-MAD (125 atoms): 1,445 s on 16 vCPUs (Intel Xeon).", "a search for a step's saddles with the learned potential PET-MAD (126 atoms): 1,240 s on 16 vCPUs (Intel Xeon).", "rev-vdW-DF2 search for a saddle and its ends in our DFT code, with the learned potential PET-MAD choosing the steps, 2 runs (126 atoms): 3,959 to 5,153 s each on 16 vCPUs (Intel Xeon).", "rev-vdW-DF2 relaxation of a slab in our DFT code (100 atoms): 60 s on 16 vCPUs (AMD EPYC).", "rev-vdW-DF2 single point on a slab in our DFT code, with a search for lower electronic states, 3 runs (100 to 126 atoms): 44 to 1,258 s each on 16 vCPUs (AMD EPYC, Intel Xeon).", "r²SCAN+rVV10 single point on a slab in our DFT code, with a search for lower electronic states, 2 runs (100 to 126 atoms): 226 to 341 s each on 16 vCPUs (AMD EPYC).", "optB88-vdW single point on a slab in our DFT code, with a search for lower electronic states, 2 runs (100 to 126 atoms): 54 to 116 s each on 16 vCPUs (AMD EPYC).", "RPBE single point on a slab in our DFT code, with a search for lower electronic states, 2 runs (100 to 126 atoms): 59 to 61 s each on 16 vCPUs (AMD EPYC, Intel Xeon).", "searches for saddles and their ends with a learned potential, and not DFT (126 atoms): 41 s on one shared H100.", "rev-vdW-DF2 force constants of an adsorbate by finite differences in our DFT code, 5 runs (126 atoms): 1,140 to 1,972 s each on 16 vCPUs (AMD EPYC, Intel Xeon)."]}